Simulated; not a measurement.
{"formula": "HoCu2Si2", "space_group": "I4/mmm", "property": "electric field gradients and quadrupole couplings", "method": {"name": "r²SCAN", "program": "our DFT code", "known_error": "In our tests on 74 crystals, 83 quadrupole couplings of various elements lay typically 10% from the measured ones, and within 25% four times in five, though small ones can be far off."}, "notes": ["The gradients are for atoms at rest. Vzz is the tensor's principal value of largest size. A coupling is the size of eQVzz/h, for the isotope's tabulated quadrupole moment Q (Stone, IAEA, INDC(NDS)-0833, 2021).", "In our tests on five metals of lanthanides with 4f in the core, each relaxed in both codes, our DFT code's and VASP's gradients at atoms other than the lanthanide and Pt differed by up to a quarter, and small ones and their asymmetries by more.", "Any hyperfine field from the 4f moments of Ho is left out.", "The remaining notes are on the crystal's structure and ground state.", "Ho is calculated as trivalent, with its 4f electrons held in the core, so their moment and levels are left out. Its PAW file is pslibrary's, regenerated with an added f projector that was set by agreement with VASP."], "caution": "Some of these results are doubtful; see the notes after them.", "structure": {"cell": {"a": 3.94, "c": 9.904}, "sites": [["Ho", "2a", 0, 0, 0], ["Cu", "4d", 0, 0.5, 0.25], ["Si", "4e", 0, 0, 0.3821]], "relaxed_in": "r²SCAN", "starting_structure": "a calculated one from the Materials Project"}, "values": {"sites": {"Ho": {"Vzz_1e21_V_per_m2": null}, "Cu": {"Vzz_1e21_V_per_m2": -1.33, "asymmetry": 0.0, "Vzz_axis": "along c", "isotope": "63Cu", "quadrupole_coupling_size_MHz": 7.09, "highest_NQR_line_MHz": 3.55}, "Si": {"Vzz_1e21_V_per_m2": 1.06, "asymmetry": 0.0}}}, "ground_state": {"method": "r²SCAN", "program": "our DFT code", "energy_above_hull_meV_per_atom": 0, "magnetic_order_without_4f_moments": "none"}, "notes_on_the_results": {"notes": ["In 10²¹ V/m², Vzz comes out as +2.99 (asymmetry 0.00) at Ho. That isn't given as a value, since the 4f electrons are frozen as a round shell, which leaves out their own gradient.", "By Löwdin's projections, Cu's d orbitals hold 9.69 electrons, and dxy + dx²−y² − (dxz + dyz)/2 − dz² is +0.02, with z along the axis of Vzz. These counts move charge from anions to cations, so they compare only between sites with like neighbours, and to about 0.03 electron. A positive imbalance makes Vzz more positive, but uneven p orbitals, which aren't counted, often outweigh it.", "At Si, a coarser mesh of k-points may change the gradient by up to a quarter, or by 0.04 × 10²¹ V/m² where it is small."]}, "run_times": {"this_property": ["Our DFT code, r²SCAN single point with electric field gradients, 2 runs (5 atoms): 18 s (3,087 k-points) and 27 s (5,400 k-points) on 4 vCPUs (AMD EPYC).", "Our DFT code, r²SCAN single point (5 atoms, 1,125 k-points): 10 s on 4 vCPUs (AMD EPYC).", "Together these used 3.7 vCPU-minutes."]}}